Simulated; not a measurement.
{"molecule": "Au(N2)", "what": "How (dinitrogen)gold ionises, takes up an electron and breaks into ions, in the gas", "formula": "AuN2", "ligands": {"N2": "dinitrogen"}, "about": "Each species is calculated as one molecule in vacuum, in its lowest form found. Molecules are chosen to fill series, and some have never been made.", "note": "Au(N2) has its N2 only loosely held, 3.3 Å from Au at the nearest, with no true bond.", "series": ["The ions of M(N2), in the gas", "The ions of AuL (L neutral), in the gas", "Ions by the loss of N2 from M(N2), in the gas", "Ions by the loss of L from AuL (L neutral), in the gas"], "method": {"program": "PySCF 2.15.1, with density fitting. Our own code converges most of its orbitals, by direct minimisation, moves the atoms, and does some of its sums in a faster order.", "structures": "Relaxed in ωB97X-D3(BJ) and def2-TZVP (def2-SVP on C and H past 12 atoms), with core potentials beyond Kr, and with diffuse s and p functions for an anion. Differences of its forces gave the harmonic vibrations. Hirshfeld's charges and spins rest on spherical, spin-restricted Hartree–Fock atoms in their ground configurations, with fractional fillings.", "search": "A neutral's shapes, conformers and spins were searched with the learned potential OrbMol-v2, and then with DFT. Each ion was relaxed in its likely spins, first in def2-SVP, from the neutral's structure, from forms that the potential proposed and, with up to 8 atoms, from stretched and bent ones. It's the lowest form that any start reached, even if its bonds changed. Other isomers weren't searched for, and may lie lower.", "energies": "Differences of single points on those structures, with all electrons and scalar relativity (X2C), in x2c-TZVPPall with diffuse s, p and d functions (on H, x2c-TZVPall with a diffuse s). Each electronic state is the lowest found in ωB97X-D3(BJ), and the other methods start from it. Open shells are unrestricted, and so is a singlet where that was found to lower it. The main method is ωB97M-V, whose VV10 term is added after convergence, and B2GP-PLYP is a double hybrid. Each species has the spin that is lowest in ωB97M-V, unless all three other functionals put another lower. PBE0, and r²SCAN more so, tend to spread a hole or an extra electron too widely, which makes such ions too stable. An anion counts only if it holds its electron, in ωB97M-V and at its own structure, since the energy of one that doesn't depends on the basis.", "CCSD(T)": "On BHandHLYP's determinant of the same state, in x2c-QZVPPall with diffuse s to f functions (on H, x2c-TZVPPall with diffuse s and p). The empty orbitals are cut to the natural ones with fillings over about 10⁻⁴, and MP2 adds the rest. The valence is correlated, with the outer core of groups 1 to 12 and the filled d shell of groups 13 and 14. It isn't extrapolated to a complete basis.", "shared_terms": "Every method's value includes the same spin–orbit shift, from two-component X2C with Boettger's screening, in a split-valence basis, with 30% exact and 70% non-collinear Slater exchange, whose spin part is scaled where a transition metal's spin would otherwise change. In tests that scaling itself lowered a state by up to 0.14 eV (2% of an ionisation energy), and which states had it isn't recorded. The shift can also miss much of a degenerate level's lowering, which matters most in small radicals of heavy metals. Adiabatic values and thresholds are for 0 K, with the same unscaled zero-point energies. Vertical ones have none. An affinity is positive where the anion lies below the neutral.", "neutrals_whose_search_was_refined_in_PBE0-D3(BJ)_in_dft": ["N2"]}, "checks_against_measurements": ["On 24 measured vertical ionisation energies of transition metals' compounds (d⁰ and d¹⁰ halides and oxides, metallocenes and two carbonyls), ωB97M-V is off by a mean of 0.22 eV (2.3%), which passes the limit of 5% that was set beforehand, as do its trends. It had no case like this one, so this counts as unchecked.", "On 23 measured adiabatic ionisation energies of transition metals' compounds (small oxides, carbonyls, Cp compounds and three monofluorides), ωB97M-V is off by a mean of 0.22 eV (2.9%), which passes the limit of 5% that was set beforehand, as do its trends. It had no case like this one, so this counts as unchecked.", "On 36 measured adiabatic electron affinities of transition metals' compounds (mostly oxides and carbonyls, with only two halides), ωB97M-V is off by a mean of 0.20 eV (9.8%), which passes the limit of 12% that was set beforehand, as do its trends. It had no case like this one, so this counts as unchecked.", "On 14 measured vertical detachment energies (two thirds of them of metal halides' closed-shell anions), ωB97M-V is off by a mean of 0.13 eV (2.7%), but that is too few to judge. It gave no value for 1 more. Its mean signed error is -2.0%, and its largest is 0.22 eV. Its differences between related molecules are 17% off, and 5 of the 5 that are clearly not zero have the right sign. The other methods' mean errors are PBE0-D3(BJ) 11.1% on 14, r²SCAN-D4 15.0% on 14, B2GP-PLYP-D3(BJ) 5.4% on 14, CCSD(T) 1.2% on 14.", "On 16 measured thresholds of dissociative ionisation (of halomethanes, three hydrides and three carbonyls), ωB97M-V is off by a mean of 0.25 eV (2.1%), which passes the limit of 3% that was set beforehand, as do its trends. It had no case like this one, so this counts as unchecked.", "Vertical affinities and the other thresholds have no check of their own."], "check_of_the_search": "120 of these molecules, of up to 25 atoms, were drawn at random and calculated again from other starts, with twice the search. Of 63 main-group ones, 59 kept their ionisation energies and adiabatic affinity within 0.05 eV (about 0.5% of an ionisation energy), and in 1 a value changed by over 0.2 eV or only one search found the ion. Of 57 with a transition metal, 54 kept their ionisation energies and adiabatic affinity within 0.05 eV (about 0.5% of an ionisation energy), and in none a value changed by over 0.2 eV or only one search found the ion.", "check_in_a_second_code": "Psi4 1.11 repeated ωB97M-V's single points for 56 small molecules drawn at random, from its own first guess and with no search for the electronic state. Of 99 adiabatic ionisation energies and affinities, 88 agree within 0.02 eV (about 0.2% of an ionisation energy, or 1% of an affinity), and 9 differ by over 0.1 eV. In 8 of those Psi4's total energies are the higher, as they would be if it stopped in a higher state. The median difference is 0.3 meV. ", "doubts": ["Some of these results are doubtful; see the notes after them."], "ionisation": {"vertical_ionisation_energy": {"eV": {"ωB97M-V": 8.77, "PBE0-D3(BJ)": 9.13, "r²SCAN-D4": 9.43, "B2GP-PLYP-D3(BJ)": 9.11, "CCSD(T)": 9.04}, "agreement": "They agree on its sign, and span 0.66 eV (8% of ωB97M-V's).", "of_which_eV": {"spin–orbit": 0.02}}, "adiabatic_ionisation_energy": {"the_ion_is": "rearranged", "eV": {"ωB97M-V": 7.92, "PBE0-D3(BJ)": 8.12, "r²SCAN-D4": 8.22, "B2GP-PLYP-D3(BJ)": 8.13, "CCSD(T)": 8.11}, "agreement": "They agree on its sign, and span 0.30 eV (4% of ωB97M-V's).", "of_which_eV": {"zero-point": 0.04, "spin–orbit": -0.06}}, "the_ion's_relaxation_from_the_neutral's_structure_in_ωB97M-V_eV": -0.81, "the_orbital_that_is_emptied_in_ωB97M-V": {"percent_on": {"Au 6s": 95}, "rms_radius_Å": 1.7, "without_that_electron_it_is_a": "singlet"}, "notes": ["Au(N2)⁺ has 1 new Au–N contact at a bonding distance (2.11 Å).", "A spectrum is unlikely to show the adiabatic value, since that form is so unlike the neutral, and a barrier may lie between them."]}, "attachment": {"vertical_electron_affinity": {"eV": {"ωB97M-V": 1.86, "PBE0-D3(BJ)": 2.06, "r²SCAN-D4": 2.3, "B2GP-PLYP-D3(BJ)": 2.14, "CCSD(T)": 2.28}, "agreement": "They agree on its sign, and span 0.44 eV (24% of ωB97M-V's).", "of_which_eV": {"spin–orbit": 0.03}}, "adiabatic_electron_affinity": {"eV": {"ωB97M-V": 1.9, "PBE0-D3(BJ)": 2.08, "r²SCAN-D4": 2.28, "B2GP-PLYP-D3(BJ)": 2.16, "CCSD(T)": 2.31}, "agreement": "They agree on its sign, and span 0.41 eV (22% of ωB97M-V's).", "of_which_eV": {"zero-point": 0.0, "spin–orbit": 0.02}}, "anion's_vertical_detachment_energy": {"eV": {"ωB97M-V": 1.91, "PBE0-D3(BJ)": 2.09, "r²SCAN-D4": 2.31, "B2GP-PLYP-D3(BJ)": 2.18, "CCSD(T)": 2.32}, "agreement": "They agree on its sign, and span 0.41 eV (21% of ωB97M-V's).", "of_which_eV": {"spin–orbit": 0.03}}, "the_ion's_relaxation_from_the_neutral's_structure_in_ωB97M-V_eV": -0.04, "the_extra_electron's_orbital_in_the_relaxed_anion_in_ωB97M-V": {"percent_on": {"Au 6s": 100}, "rms_radius_Å": 2.0, "without_that_electron_it_is_a": "doublet"}}, "breaking": {"a_threshold_is": "The least energy that an electron has to bring, for two parts at rest in their lowest forms. An ion can appear later than that, since no barrier or rate of breaking is calculated, and attachment happens only at the molecule's resonances, which aren't calculated either. A negative threshold means that the step gives out energy. To break a bond into neutrals or an ion pair, an electron usually has to excite the molecule first, which can take several eV more than the energy given. Only the breaks that are listed were calculated, and another, such as one within a ligand or the loss of H2 or HX, may need less.", "breaks": [{"parts": [{"species": "Au", "name": "gold atom", "spins": {"Au": "doublet", "Au⁺": "singlet", "Au⁻": "singlet"}, "in_ωB97M-V_eV": {"adiabatic ionisation energy": 8.91, "adiabatic electron affinity": 1.87}}, {"species": "N2", "name": "nitrogen", "spins": {"N2": "singlet", "N2⁺": "doublet"}, "in_ωB97M-V_eV": {"adiabatic ionisation energy": 15.95}, "notes": ["No form of N2⁻ was found that holds its electron and lies less than 1 eV above N2, in ωB97X-D3(BJ) and without zero-point energy."]}], "thresholds": [{"bond dissociation energy at 0 K": "Au(N2) → Au + N2", "eV": {"ωB97M-V": 0.02, "PBE0-D3(BJ)": 0.03, "r²SCAN-D4": 0.04, "B2GP-PLYP-D3(BJ)": 0.04, "CCSD(T)": 0.02}, "agreement": "They leave its sign open, as one is within 0.05 eV of zero, and span 0.02 eV.", "of_which_eV": {"zero-point": -0.01, "spin–orbit": 0.01}}, {"dissociative ionisation": "e⁻ + Au(N2) → Au⁺ + N2 + 2 e⁻", "eV": {"ωB97M-V": 8.93, "PBE0-D3(BJ)": 9.31, "r²SCAN-D4": 9.64, "B2GP-PLYP-D3(BJ)": 9.28, "CCSD(T)": 9.18}, "agreement": "They agree on its sign, and span 0.71 eV (8% of ωB97M-V's).", "of_which_eV": {"zero-point": -0.01, "spin–orbit": 0.03}, "dissociation_energy_of_Au(N2)⁺_into_these_in_ωB97M-V_eV": 1.01}, {"dissociative ionisation": "e⁻ + Au(N2) → Au + N2⁺ + 2 e⁻", "eV": {"ωB97M-V": 15.98, "PBE0-D3(BJ)": 15.77, "r²SCAN-D4": 15.6, "B2GP-PLYP-D3(BJ)": 15.61, "CCSD(T)": 15.57}, "agreement": "They agree on its sign, and span 0.41 eV (3% of ωB97M-V's).", "of_which_eV": {"zero-point": -0.01, "spin–orbit": 0.01}, "dissociation_energy_of_Au(N2)⁺_into_these_in_ωB97M-V_eV": 8.06}, {"dissociative attachment": "e⁻ + Au(N2) → Au⁻ + N2", "eV": {"ωB97M-V": -1.85, "PBE0-D3(BJ)": -2.02, "r²SCAN-D4": -2.22, "B2GP-PLYP-D3(BJ)": -2.1, "CCSD(T)": -2.26}, "agreement": "They agree on its sign, and span 0.41 eV (22% of ωB97M-V's).", "of_which_eV": {"zero-point": -0.01, "spin–orbit": -0.02}, "dissociation_energy_of_Au(N2)⁻_into_these_in_ωB97M-V_eV": 0.05}, {"ion pair": "e⁻ + Au(N2) → Au⁻ + N2⁺ + e⁻", "eV": {"ωB97M-V": 14.11, "PBE0-D3(BJ)": 13.71, "r²SCAN-D4": 13.34, "B2GP-PLYP-D3(BJ)": 13.47, "CCSD(T)": 13.29}, "agreement": "They agree on its sign, and span 0.82 eV (6% of ωB97M-V's).", "of_which_eV": {"zero-point": -0.01, "spin–orbit": -0.02}}]}], "notes": ["In ωB97M-V the lowest dissociative ionisation here is e⁻ + Au(N2) → Au⁺ + N2 + 2 e⁻, at 8.93 eV. It's the lowest in the other methods too."]}, "structures": [{"species": "Au(N2)", "spin": "doublet", "⟨S²⟩_in_ωB97M-V": 0.75, "starts_relaxed": {"by the learned potential": 8, "by DFT": 7}, "in_ωB97X-D3(BJ)": {"parts": [{"part": "Au", "count": 1, "Hirshfeld_charge_e": 0.0, "Hirshfeld_spin": 0.97}, {"part": "N2", "count": 1, "distances_Å": {"Au–N": 3.332}, "Hirshfeld_charge_e": 0.0, "Hirshfeld_spin": 0.03}], "zero_point_energy_eV": 0.161, "harmonic_wavenumbers_cm⁻¹": "38 74 2489", "atoms_Å": "Au 0.000 0.000 0.000; N -2.125 -2.425 -0.839; N -2.068 -3.332 -0.236"}}, {"species": "Au(N2)⁺", "spin": "singlet", "spins_relaxed": ["singlet", "triplet"], "starts_relaxed": {"by the learned potential": 18, "by DFT": 7}, "in_ωB97X-D3(BJ)": {"parts": [{"part": "Au", "count": 1, "Hirshfeld_charge_e": 0.77}, {"part": "N2", "count": 1, "distances_Å": {"Au–N": 3.196}, "Hirshfeld_charge_e": 0.23}], "zero_point_energy_eV": 0.197, "harmonic_wavenumbers_cm⁻¹": "204 205 260 2509", "atoms_Å": "Au 0.000 0.000 0.000; N -0.036 -1.708 -2.700; N -0.023 -1.125 -1.780"}}, {"species": "Au(N2)⁻", "spin": "singlet", "spins_relaxed": ["singlet", "triplet"], "starts_relaxed": {"by the learned potential": 28, "by DFT": 8}, "in_ωB97X-D3(BJ)": {"parts": [{"part": "Au", "count": 1, "Hirshfeld_charge_e": -0.95}, {"part": "N2", "count": 1, "distances_Å": {"Au–N": 4.132}, "Hirshfeld_charge_e": -0.05}], "zero_point_energy_eV": 0.161, "harmonic_wavenumbers_cm⁻¹": "31 72 2496", "atoms_Å": "Au 0.000 0.000 0.000; N -0.323 -2.176 -3.498; N -1.383 -1.942 -3.387"}}], "notes_on_the_results": {"doubts": ["ωB97M-V is 0.82 eV from CCSD(T) for e⁻ + Au(N2) → Au⁻ + N2⁺ + e⁻ (and over 0.35 eV for the anion's vertical detachment energy, the vertical electron affinity, the adiabatic electron affinity and 2 more thresholds), so the main value is unsure."]}, "run_times": ["search over shapes, conformers and spins, with the learned potential OrbMol-v2 (3 atoms): 13 s on 4 vCPUs (AMD EPYC).", "ωB97X-D3(BJ) relaxations of a neutral species, with its vibrations, and its single points in four functionals and with spin–orbit coupling, and its ions at that structure, its Hartree–Fock orbitals and its dipole in small fields, in PySCF, 3 runs (1 to 3 atoms): 27 to 324 s each on 4 vCPUs (AMD EPYC).", "CCSD(T) in a quadruple-zeta basis, in PySCF, 6 runs (3 atoms): 60 to 196 s each on 8 vCPUs (AMD EPYC, Intel Xeon).", "search over the ions' shapes, conformers and spins, with the learned potential OrbMol-v2 (3 atoms): 26 s on 4 vCPUs (AMD EPYC).", "ωB97X-D3(BJ) relaxations of a cation, with its vibrations, and its single points in four functionals and with spin–orbit coupling, in PySCF, 3 runs (1 to 3 atoms): 27 to 160 s each on 4 vCPUs (AMD EPYC).", "ωB97X-D3(BJ) relaxations of an anion, with its vibrations, and its single points in four functionals and with spin–orbit coupling, in PySCF, 2 runs (1 to 3 atoms): 75 to 248 s each on 4 vCPUs (AMD EPYC).", "CCSD(T) in a quadruple-zeta basis, in PySCF, 5 runs (1 to 2 atoms): 12 to 85 s each on 4 vCPUs (AMD EPYC).", "ωB97X-D3(BJ) relaxations of an anion, in PySCF (2 atoms): 14 s on 4 vCPUs (AMD EPYC)."]}